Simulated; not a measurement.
{"formula": "NaTaN2", "space_group": "R-3m", "property": "effective masses", "method": {"name": "r²SCAN without spin–orbit coupling or phonons, as the bare bands' conductivity masses, averaged over each edge's carriers at 300 K", "program": "The DFT code and BoltzTraP2 26.3.1", "known_error": "In our tests against HSE06 with spin–orbit coupling, r²SCAN's mean masses were 8% off for the electrons of 12 semiconductors and 13% off for the holes of nine, which were mostly too light."}, "notes": ["A carrier's mass is the harmonic mean over directions.", "The distance to the next band is the least at one k-point, among the states within 0.1 eV of the edge.", "Spin–orbit coupling on its heavy atoms can change the masses markedly.", "Coordinates of k are in the reciprocal axes of the conventional cell.", "The remaining notes are on the crystal's structure and ground state.", "The gap in r²SCAN is typically 20 to 30% too narrow, by our tests."], "caution": "The crystal's structure or ground state is in some doubt; see the notes after the results.", "values": {"electron_mass_mₑ": 0.67, "electron_masses_by_direction_mₑ": {"in the ab plane": 0.56, "along c": 1.1}, "electron_density_of_states_mass_mₑ": 1.7, "effective_density_of_conduction_states_at_300_K_per_cm3": 5.6e+19, "conduction_bottom_at": "zone-boundary point k = (0, 0.5, 1)", "distance_to_the_next_conduction_band_eV": 2.82, "hole_mass_mₑ": 0.44, "hole_masses_by_direction_mₑ": {"in the ab plane": 0.3, "along c": 16}, "hole_density_of_states_mass_mₑ": 1.5, "effective_density_of_valence_states_at_300_K_per_cm3": 4.8e+19, "valence_top_at": "Γ", "distance_to_the_next_valence_band_eV": 0.0}, "structure": {"cell": {"a": 3.121, "c": 16.905}, "sites": [["Na", "3a", 0, 0, 0], ["Ta", "3b", 0, 0, 0.5], ["N", "6c", 0, 0, 0.231]], "relaxed_in": "r²SCAN", "starting_structure": "a calculated one from the Materials Project"}, "ground_state": {"method": "r²SCAN", "program": "dft", "energy_above_hull_meV_per_atom": 0, "magnetic_order": "none"}, "notes_on_the_results": {"notes": ["Two bands meet at the valence top.", "The remaining notes are on the crystal's structure and ground state.", "Learned potentials relaxed some other structures of this formula and put them higher, and DFT didn't calculate them, so one may still be lower."]}, "run_times": {"this_property": ["r²SCAN single point with band energies, 5 runs (4 atoms, 256 k-points): from 3 s (bands at 132 k-points) to 6 s (bands at 253 k-points) on 4 vCPUs (AMD EPYC), summing to 22 s.", "BoltzTraP2, band interpolation and Boltzmann transport (4 atoms, 3 bands, 628 irreducible k-points): 17 s on 4 vCPUs (Intel Xeon).", "Together these used 2.6 vCPU-minutes."]}}